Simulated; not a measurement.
{"formula": "MgF2", "space_group": "Pa-3", "property": "shifts of the vibrations at Γ with pressure", "method": {"name": "harmonic modes at Γ, from force constants by perturbation theory in r²SCAN, in cells with 2% less and more volume, with the shape and atoms relaxed", "program": "The DFT code, with our own scripts for the modes and their slopes", "known_error": "In our tests on 14 insulators without moments, half of 62 measured slopes, all under 10 cm⁻¹ per GPa, were met within 0.4, and nine in ten within 1.1."}, "notes": ["A Grüneisen parameter is −d ln ν/d ln V, and a slope is that times the frequency over the bulk modulus, both at zero pressure and 0 K.", "In our tests, two codes' Grüneisen parameters differed by up to 0.15 for lines above 170 cm⁻¹, and mostly by up to 0.4 for those from 90 to 150, and none under 90 was compared. For a line near 90 cm⁻¹ that pressure softens fast, they were −5.9 and −4.4.", "Polar modes are taken at their transverse frequencies.", "The remaining notes are on the crystal's structure and ground state.", "A real form can lie above another if it is made at high pressure or temperature. DFT can also misrank two forms, as r²SCAN puts rutile above anatase, and hcp Co above bcc.", "The gap of a halide in r²SCAN is typically 25 to 35% too narrow, by our tests."], "values": {"highest_mode_slope_cm-1_per_GPa": 5.3, "highest_mode_gruneisen_parameter": 1.31, "least_gruneisen_parameter_of_modes_from_50_cm-1": -0.9, "modes": [{"frequency_cm-1": 126, "symmetry": "Tu", "allowed_in": "infrared", "gruneisen_parameter": -0.9, "slope_cm-1_per_GPa": -1.0, "kinetic_energy_and_motion": "F 71%, Mg 29%"}, {"frequency_cm-1": 197, "symmetry": "Ag", "allowed_in": "Raman", "gruneisen_parameter": 1.21, "slope_cm-1_per_GPa": 2.1, "kinetic_energy_and_motion": "F 100%"}, {"frequency_cm-1": 241, "symmetry": "Tg", "allowed_in": "Raman", "gruneisen_parameter": 1.83, "slope_cm-1_per_GPa": 3.8, "kinetic_energy_and_motion": "F 100%"}, {"frequency_cm-1": 243, "symmetry": "Au", "allowed_in": "neither Raman nor infrared", "gruneisen_parameter": 1.49, "slope_cm-1_per_GPa": 3.1, "kinetic_energy_and_motion": "Mg 55%, F 45%"}, {"frequency_cm-1": 264, "symmetry": "Eu", "allowed_in": "neither Raman nor infrared", "gruneisen_parameter": 0.62, "slope_cm-1_per_GPa": 1.4, "kinetic_energy_and_motion": "Mg 75%, F 25%"}, {"frequency_cm-1": 285, "symmetry": "Eg", "allowed_in": "Raman", "gruneisen_parameter": 2.39, "slope_cm-1_per_GPa": 5.9, "kinetic_energy_and_motion": "F 100%"}, {"frequency_cm-1": 287, "symmetry": "Tu", "allowed_in": "infrared", "gruneisen_parameter": 0.89, "slope_cm-1_per_GPa": 2.2, "kinetic_energy_and_motion": "Mg 69%, F 31%"}, {"frequency_cm-1": 314, "symmetry": "Au", "allowed_in": "neither Raman nor infrared", "gruneisen_parameter": 0.8, "slope_cm-1_per_GPa": 2.2, "kinetic_energy_and_motion": "F 55%, Mg 45%"}, {"frequency_cm-1": 365, "symmetry": "Tu", "allowed_in": "infrared", "gruneisen_parameter": 2.46, "slope_cm-1_per_GPa": 7.8, "kinetic_energy_and_motion": "F 57%, Mg 43%; stretches Mg–F"}, {"frequency_cm-1": 378, "symmetry": "Tg", "allowed_in": "Raman", "gruneisen_parameter": 1.49, "slope_cm-1_per_GPa": 4.9, "kinetic_energy_and_motion": "F 100%"}, {"frequency_cm-1": 423, "symmetry": "Tu", "allowed_in": "infrared", "gruneisen_parameter": 1.86, "slope_cm-1_per_GPa": 6.8, "kinetic_energy_and_motion": "Mg 74%, F 26%; stretches Mg–F"}, {"frequency_cm-1": 441, "symmetry": "Tg", "allowed_in": "Raman", "gruneisen_parameter": 1.28, "slope_cm-1_per_GPa": 4.9, "kinetic_energy_and_motion": "F 100%"}, {"frequency_cm-1": 450, "symmetry": "Eu", "allowed_in": "neither Raman nor infrared", "gruneisen_parameter": 2.11, "slope_cm-1_per_GPa": 8.2, "kinetic_energy_and_motion": "F 75%, Mg 25%; stretches Mg–F"}, {"frequency_cm-1": 466, "symmetry": "Tu", "allowed_in": "infrared", "gruneisen_parameter": 1.31, "slope_cm-1_per_GPa": 5.3, "kinetic_energy_and_motion": "F 54%, Mg 46%; stretches Mg–F"}], "bulk_modulus_GPa": 116}, "measured": ["Measured: bulk modulus 123 GPa (PdF2 type)."], "structure": {"cell": {"a": 4.936}, "sites": [["Mg", "4a", 0, 0, 0], ["F", "8c", 0.341, 0.341, 0.341]], "relaxed_in": "r²SCAN", "starting_structure": "a calculated one from the Materials Project"}, "ground_state": {"method": "r²SCAN", "program": "dft", "energy_above_hull_meV_per_atom": 57, "magnetic_order": "none"}, "notes_on_the_results": {"notes": ["A separate calculation of its harmonic spectrum, by frozen waves, found no imaginary mode at its own wavevectors.", "The remaining notes are on the crystal's structure and ground state.", "The crystal lies 57 meV per atom above another structure of this formula, one from the Materials Project in space group P4_2/mnm."]}, "run_times": {"this_property": ["r²SCAN relaxation in a fixed cell, 3 runs (12 atoms, 432 k-points): from 5 s (3 steps) to 9 s (1 step) on 16 vCPUs, summing to 20 s.", "r²SCAN DFPT Γ-point phonons with their ground state, 3 runs (12 atoms, 5×5×5 k-mesh): 15 to 22 s each on 16 vCPUs (Intel Xeon), summing to 57 s.", "Together these used 21 vCPU-minutes."]}}